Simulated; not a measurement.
{"formula": "Sc2S3", "space_group": "C2/c", "property": "Seebeck coefficient against doping and temperature", "of": {"carriers": "holes"}, "method": {"name": "Boltzmann equation at a constant relaxation time, on r²SCAN's bands with spin–orbit coupling", "program": "The DFT code and BoltzTraP2 26.3.1", "known_error": "In our only tests with gaps over 1 eV in r²SCAN, on three oxides and TiCoSb, whose gaps reach 2.2 eV, it fell short of all 14 measured coefficients, typically by a third."}, "notes": ["Each mass is that of one parabolic band with as many holes and the same conductivity or Seebeck coefficient.", "The values without an axis are for grains of all orientations side by side. In so low a symmetry the axes are the conductivity's principal ones, which are found anew at each doping and temperature.", "While one sign of carrier conducts, the coefficient depends on how the relaxation time changes with energy, and not on its length. The second set of values has scattering in proportion to the density of states, which in doped crystals missed measurements by more, nearly always falling short, and sometimes had the wrong sign.", "Doping only moves the Fermi level in the static crystal's bands, which is crude at 10²¹ per cm³. Phonon drag and polarons are left out, and whether the crystal can be so doped or so heated isn't calculated.", "The remaining notes are on the crystal's structure and ground state.", "The gap in r²SCAN is typically 20 to 30% too narrow, by our tests."], "caution": "The crystal's structure or ground state is in some doubt; see the notes after the results.", "values": {"net_doping_per_cm3": [1e+18, 1e+19, 1e+20, 1e+21], "seebeck_coefficient_microvolt_per_K": {"300 K": [436, 248, 120, 70], "600 K": [605, 410, 240, 129], "900 K": [708, 514, 325, 170]}, "seebeck_coefficient_with_scattering_by_density_of_states_microvolt_per_K": {"300 K": [362, 172, 21, -8], "600 K": [477, 281, 102, 5], "900 K": [562, 368, 179, 43]}, "seebeck_coefficient_by_axis_microvolt_per_K": {"best conducting": {"300 K": [428, 239, 106, 79], "600 K": [586, 391, 224, 136], "900 K": [699, 504, 318, 172]}, "second": {"300 K": [442, 254, 121, 65], "600 K": [596, 401, 283, 124], "900 K": [733, 539, 344, 168]}, "third": {"300 K": [456, 270, 160, 55], "600 K": [658, 462, 226, 116], "900 K": [696, 504, 315, 167]}}, "conductivity_over_relaxation_time_1e18_per_ohm_m_s": {"300 K": [0.049, 0.47, 3.7, 21], "600 K": [0.032, 0.31, 2.8, 18], "900 K": [0.022, 0.22, 2.1, 16]}, "conductivity_over_relaxation_time_by_axis_1e18_per_ohm_m_s": {"best conducting": {"300 K": [0.087, 0.84, 6.1, 31], "600 K": [0.051, 0.5, 4.2, 27], "900 K": [0.032, 0.32, 3.0, 24]}, "second": {"300 K": [0.035, 0.34, 2.9, 19], "600 K": [0.023, 0.22, 2.1, 16], "900 K": [0.018, 0.18, 1.8, 14]}, "third": {"300 K": [0.024, 0.24, 2.2, 13], "600 K": [0.022, 0.22, 2.0, 11], "900 K": [0.015, 0.15, 1.4, 10]}}, "undoped_seebeck_coefficient_microvolt_per_K": {"600 K": -316, "900 K": -323}, "undoped_seebeck_coefficient_with_scattering_by_density_of_states_microvolt_per_K": {"600 K": -309, "900 K": -346}, "undoped_seebeck_coefficient_by_axis_microvolt_per_K": {"best conducting": {"600 K": -273, "900 K": -274}, "second": {"600 K": -563, "900 K": -471}, "third": {"600 K": -62, "900 K": -238}}, "undoped_conductivity_over_relaxation_time_1e18_per_ohm_m_s": {"600 K": 1.2e-05, "900 K": 0.002}, "undoped_conductivity_over_relaxation_time_by_axis_1e18_per_ohm_m_s": {"best conducting": {"600 K": 1.6e-05, "900 K": 0.0026}, "second": {"600 K": 1.1e-05, "900 K": 0.0017}, "third": {"600 K": 8e-06, "900 K": 0.0015}}, "undoped_carriers_of_each_sign_per_cm3": {"600 K": 140000000000000.0, "900 K": 2.9e+16}, "fermi_level_below_the_valence_band_top_eV": {"300 K": [-0.06, 0.0, 0.1, 0.24], "600 K": [-0.21, -0.09, 0.04, 0.2], "900 K": [-0.41, -0.23, -0.05, 0.16]}, "conductivity_mass_in_electron_masses": {"300 K": [0.58, 0.6, 0.75, 1.3], "600 K": [0.89, 0.9, 1.0, 1.5], "900 K": [1.3, 1.3, 1.4, 1.7]}, "seebeck_mass_in_electron_masses": {"300 K": [0.64, 0.67, 0.97, 2.4], "600 K": [1.2, 1.2, 1.4, 2.5], "900 K": [1.8, 1.8, 1.9, 2.4]}, "highest_power_factor_over_relaxation_time_1e10_W_per_m_K2_s": {"300 K": 10, "600 K": 30, "900 K": 46}, "doping_at_that_power_factor_per_cm3": {"300 K": 1e+21, "600 K": 1e+21, "900 K": 1e+21}, "seebeck_coefficient_at_that_power_factor_microvolt_per_K": {"300 K": 70, "600 K": 129, "900 K": 170}, "with_a_coefficient_of_at_least_100_microvolt_per_K": {"highest_power_factor_over_relaxation_time_1e10_W_per_m_K2_s": {"300 K": 7.1}, "doping_at_that_power_factor_per_cm3": {"300 K": 2e+20}, "seebeck_coefficient_at_that_power_factor_microvolt_per_K": {"300 K": 100}}, "gap_of_these_bands_eV": 1.33}, "structure": {"cell": {"a": 6.487, "b": 10.964, "c": 6.362, "beta": 109.91}, "sites": [["Sc", "4e", 0, 0.2435, 0.25], ["Sc", "4e", 0, 0.588, 0.25], ["S", "4c", 0.25, 0.25, 0], ["S", "8f", 0.2307, 0.4117, 0.5001]], "relaxed_in": "r²SCAN", "starting_structure": "a calculated one from the Alexandria database"}, "ground_state": {"method": "r²SCAN", "program": "dft", "energy_above_hull_meV_per_atom": 29, "magnetic_order": "none"}, "notes_on_the_results": {"notes": ["The bands have a gap of 1.33 eV, against a gap of 1.35 eV without spin–orbit coupling.", "Within 0.3 eV of their top, the valence bands have maxima at Γ (one valley), at Γ (one valley, 0.10 eV lower), at the zone-boundary point k = (0, 1, 0) (one valley, 0.13 eV lower) and at Γ (one valley, 0.20 eV lower). Here k is in the reciprocal axes of the conventional cell. Valleys with a barrier of under 15 meV between them count as one. Where two bands cross, the interpolation can make the crossing look like a valley.", "The sums count the calculated bands' states within 1.2 eV of the band edges, with BoltzTraP2's limit on the Fermi function's argument (fd._FD_XMAX) set to 60. For the second set, our script finds the mean squared velocity at each energy in bins of 0.005 meV, on up to eight randomly shifted k-meshes.", "BoltzTraP2 interpolated the bands from 301 k-points that symmetry leaves distinct, and misses further points near the edges by about 1 meV. As a check, the sums were repeated with those further points in the interpolation, with other random shifts. That changes the given tables of Seebeck coefficients and conductivities by 1% or less, with a coefficient's size taken as at least 86 μV/K and at most 500.", "The undoped values hang on the gap, and the coefficient above all on the assumption that electrons and holes have the same relaxation time. At 600 and 900 K they hold only for a perfect crystal, since a real one's defects can outnumber so few carriers. At 300 K so few carriers cross the gap that they aren't given.", "The highest power factor is sought among the dopings of 10¹⁷ to 10²¹ per cm³ that give the coefficient the carriers' own sign, and leave the Fermi level within 0.5 eV of the gap. At 300, 600 and 900 K it is still rising at one of those limits. At 300 K its coefficient is under 100 μV/K in size, so the carriers' own conduction of heat would leave a poor thermoelectric.", "The remaining notes are on the crystal's structure and ground state.", "The crystal lies 29 meV per atom above another structure of this formula, one from the Materials Project in space group Fddd."]}, "run_times": {"this_property": ["r²SCAN+SOC single point with band energies, 3 runs (10 atoms, 48 k-points): from 12 s (bands at 102 k-points) to 32 s (bands at 172 k-points) on 16 vCPUs (Intel Xeon), summing to 68 s.", "BoltzTraP2, band interpolation and Boltzmann transport, 2 runs (10 atoms, 7 bands): 15 s (301 irreducible k-points) and 16 s (337 irreducible k-points) on 4 vCPUs (AMD EPYC).", "BoltzTraP2, band interpolation and search for valleys (10 atoms, 7 bands, 301 irreducible k-points): 3 s on 4 vCPUs (AMD EPYC).", "Together these used 20 vCPU-minutes."]}}